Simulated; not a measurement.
{"formula": "Bi2O3", "space_group": "Pccn", "property": "point defect", "of": {"defect": "interstitial H"}, "method": {"name": "HSE06 supercell at one k-point, with the atoms held where r²SCAN left them after a search in PBEsol, and corrected for its size", "program": "VASP 6.6.1, with our DFT code for the band gap and the permittivities, and pydefect 0.10.1 for the correction", "known_error": "Hydrogen's levels were 0.09 eV from measured ones on average in eight semiconductors, though in wide gaps it came out deep where a shallow state is also seen."}, "notes": ["Charges from +1 to −1 were calculated, in a supercell of 80 atoms whose images lie 11.2 Å apart. There, at one mean-value k-point, away from Γ, VASP relaxed 14 defect structures with PBEsol, and then, with r²SCAN, the best at each charge that the defect held. A relaxation stops, often at its first step in the second functional, once it is predicted to gain under 4 meV more in the first or 8 meV in the second, and that gain is counted. One that runs out of steps may have up to 50 meV left. The size correction (after Kumagai and Oba) uses a static permittivity of 15 to 63 by axis.", "Only its likeliest places were calculated, so a lower one may have been missed. Only the nearest neighbours are listed, so longer bonds may be left out.", "In such a compound of Bi, HSE06's gap may be too wide as well as too narrow, and the levels' depths err with it."], "caution": "Some of these results are doubtful; see the notes after them.", "structure": {"cell": {"a": 5.118, "b": 12.689, "c": 5.602}, "sites": [["Bi", "8e", 0.0418, 0.1261, 0.1823], ["O", "4c", 0.25, 0.25, 0.4902], ["O", "8e", 0.1256, 0.0575, 0.8343]], "relaxed_in": "r²SCAN", "starting_structure": "a measured one from the Crystallography Open Database"}, "values": {"host_band_gap_eV": 3.27, "stable_charges": [1, -1], "transition_levels": [{"charges": "+1/-1", "above_valence_band_eV": 2.88, "below_conduction_band_eV": 0.39}]}, "ground_state": {"method": "r²SCAN", "program": "our DFT code", "energy_above_hull_meV_per_atom": 0, "magnetic_order": "none"}, "notes_on_the_results": {"notes": ["VASP then ran HSE06 on four of the defect's structures and on the perfect cell, with the atoms held. Those are the states that were stable in r²SCAN or might become so, and the hybrid hasn't tested any other charge. The valence-band top is the perfect cell's highest level, moved by r²SCAN's step from its k-point to the true top, and the gap of 3.3 eV is HSE06's by our DFT code. These values leave out spin–orbit coupling, which narrows the ground state's gap by 0.09 eV.", "As the Fermi level rises through the gap, the defect's charge goes from +1 to −1. (+1/−1) lies 2.88 eV above the valence-band top and 0.39 eV below the conduction-band bottom. It takes more than one electron at once (negative U), and there the charge 0 lies 0.35 eV higher.", "Counting from the valence-band top, the study from r²SCAN's energies, in the same gap, has (+1/−1) at 2.73 eV.", "At a charge of +1, it has 1 O at 1.01 Å. At a charge of −1, it has 4 Bi at 2.35 to 2.69 Å and 2 O at 2.74 Å.", "Another form of this crystal is 3 meV per atom lower, so this one may be unstable to a distortion that this supercell can't hold.", "The remaining notes are on the crystal's structure and ground state.", "Without spin–orbit coupling, a wide gap in r²SCAN of an oxide of Bi is typically within about 10% of the measured edge of absorption."]}, "run_times": {"this_property": ["Our DFT code, r²SCAN single point (20 atoms, 24 k-points): 14 s on 4 vCPUs (AMD EPYC).", "Our DFT code, HSE06 single point (20 atoms, 24 k-points): 51 s on 16 vCPUs (AMD EPYC).", "Our DFT code, r²SCAN single point with band energies (20 atoms, 64 k-points, bands at 4 k-points): 18 s on 4 vCPUs (AMD EPYC).", "Our DFT code, r²SCAN DFPT Γ-point phonons, permittivity and Born charges with their ground state (20 atoms, 48 k-points, further k-points of its own for the field's response): 1.7 min on 16 vCPUs (AMD EPYC).", "Our DFT code, r²SCAN DFPT Γ-point phonons with their ground state (20 atoms, 168 k-points): 2.4 min on 16 vCPUs (AMD EPYC).", "pydefect, finite-size charge corrections, 21 runs: 2 to 3 s each on 4 vCPUs, summing to 44 s.", "Its runs, timed or not, include those on the perfect crystal, and the semilocal search for the defect's structures."]}}